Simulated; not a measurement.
{"formula": "LaMgNi", "space_group": "Pmma", "property": "orbital make-up of the electronic states", "method": {"name": "r²SCAN, with Löwdin's projections of the states", "program": "our DFT code", "known_error": "In our tests on 61 crystals, our DFT code and VASP agreed within 0.05 eV on a centre and 1 point on a share nine times in ten, but another choice of orbitals often changes a share by 10 to 60% of itself, and typically moves a centre by 0.1 eV, or by 0.3 for an early metal's d and 0.7 for a metal's p."}, "notes": ["Our DFT code projects the states on free atoms' orbitals, made orthogonal by Löwdin's method, and our own script averages over energy, so counts and shares are approximate.", "A shell's centre is the mean energy of the middle 80% of its filled states, over all its element's atoms, and its marks are the means around their 10% and 90% points. Its count includes its share of the bonds, so a formally empty shell has one too.", "Energies are from the Fermi level, and states are counted down to −12 eV, or −17 for La 5d. A shell may have gaps between its marks, so its centre is a mean and needn't be a level. Weight in a distant band can pull a mark far out, and the centre too.", "Densities of states are of both spins, and are converged to about 5%, except beside narrow peaks and in dips. Those at the Fermi level are averaged over about 0.1 eV, so beside a steep edge they take in its tail.", "The rest of the states lies in shells that aren't named, such as most elements' outer s, or in no orbital, as between the atoms. Most metals' empty p shells aren't projected on, so their neighbours' counts and shares take in part of that weight.", "The d shell of La is wide enough to take in part of the neighbours' states, so its weight in the filled states and at the Fermi level can be too high.", "The f shell of La is empty in the free atom, so its count is mixed in from other states, and its weight in the filled states and at the Fermi level depends much on the projection."], "structure": {"cell": {"a": 13.353, "b": 3.928, "c": 7.756}, "sites": [["La", "2e", 0.25, 0, 0.1277], ["La", "4i", 0.0403, 0, 0.7732], ["Mg", "2f", 0.25, 0.5, 0.7782], ["Mg", "4j", 0.1344, 0.5, 0.4326], ["Ni", "2e", 0.25, 0, 0.5526], ["Ni", "4j", 0.0924, 0.5, 0.0517]], "relaxed_in": "r²SCAN", "starting_structure": "a calculated one from the Alexandria database"}, "values": {"filled_shells": {"La 5d": {"electrons_per_atom": 2.6, "centre_eV": -1.83, "lower_mark_eV": -3.5, "upper_mark_eV": -0.3}, "La 4f": {"electrons_per_atom": 0.2, "centre_eV": -1.34, "lower_mark_eV": -2.6, "upper_mark_eV": -0.2}, "Ni 3d": {"electrons_per_atom": 9.0, "centre_eV": -1.7, "lower_mark_eV": -2.4, "upper_mark_eV": -1.1}}, "states_at_the_fermi_level_per_eV_per_atom": 0.69, "mean_states_per_eV_per_atom_in_ranges_from_the_fermi_level": {"−1.5 to 0 eV": 1.11, "−0.3 to 0 eV": 0.7, "0 to 0.3 eV": 0.73, "0 to 1.5 eV": 0.8}, "shares_at_the_fermi_level_percent": {"La 5d": 50, "Ni 3d": 16, "La 4f": 5, "the rest": 29}, "states_at_the_fermi_level_per_eV_per_atom_of_its_element": {"La 5d": 1.03, "La 4f": 0.11, "Ni 3d": 0.33}}, "ground_state": {"method": "r²SCAN", "program": "our DFT code", "energy_above_hull_meV_per_atom": 10, "magnetic_order": "none"}, "notes_on_the_results": {"notes": ["Within 1.5 eV of the Fermi level the density of states, per eV and atom and averaged over about 0.1 eV, is highest (3.62) at the lower end of that range. Within 1.5 eV of the Fermi level it is lowest (0.52) at −0.70 eV."]}, "run_times": {"this_property": ["Our DFT code, r²SCAN single point with density of states (18 atoms, 135 k-points, 765-point k-mesh for the density of states): 86 s on 16 vCPUs (Intel Xeon)."]}}